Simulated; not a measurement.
{"formula": "Na2InO2F", "space_group": "Pmmn", "property": "refractive index and optical absorption", "method": {"name": "r²SCAN by independent particles, moved to HSE06's gap, without excitons, local fields, phonons or spin–orbit coupling", "program": "dft", "known_error": "In our tests on 54 crystals with direct gaps over 1.2 eV, it missed the refractive index measured below the gap by 3% on average, while Abbe numbers were about a quarter too high, and absorption near the edge was often only half the measured."}, "notes": ["The onsets share the error of HSE06's gap. In our tests on 31 oxides and halides of Zn, Cd, Ga, In, Ge, Sn or Sb, HSE06's gap was nearly always narrower than the measured one, by 0.55 eV on average.", "The remaining notes are on the crystal's structure and ground state.", "The gap in r²SCAN is typically 20 to 30% too narrow, by our tests."], "values": {"refractive_index_at_long_wavelengths": 1.72, "electronic_permittivity": 2.96, "refractive_index_at_589_nm": 1.75, "refractive_index_at_589_nm_by_polarisation": {"along a": 1.79, "along b": 1.74, "along c": 1.73}, "birefringence_at_long_wavelengths": 0.051, "birefringence_at_589_nm": 0.056, "abbe_number": 29, "onset_of_direct_absorption_at_1_per_μm_eV": 4.21, "onset_above_band_gap_eV": 0.61, "onset_of_direct_absorption_at_10_per_μm_eV": 4.56, "direct_absorption_at_589_nm_per_μm": 0, "efficiency_of_an_ideal_solar_cell_0.5_μm_thick_by_direct_absorption_percent": 0.0}, "structure": {"origin_choice": 2, "cell": {"a": 3.217, "b": 4.574, "c": 9.973}, "sites": [["Na", "2a", 0.25, 0.25, 0.085], ["Na", "2a", 0.25, 0.25, 0.7603], ["In", "2a", 0.25, 0.25, 0.4078], ["O", "2b", 0.25, 0.75, 0.4376], ["O", "2b", 0.25, 0.75, 0.731], ["F", "2b", 0.25, 0.75, 0.079]], "relaxed_in": "r²SCAN", "starting_structure": "a calculated one, made by putting other elements into a structure from the Materials Project or the Crystallography Open Database and relaxing it with the learned potential PET-OMat"}, "ground_state": {"method": "r²SCAN", "program": "dft", "energy_above_hull_meV_per_atom": 27, "magnetic_order": "none"}, "notes_on_the_results": {"notes": ["Every transition is moved up by 0.87 eV, which makes the least direct gap 3.60 eV, as in HSE06. That is also its band gap.", "The transition across r²SCAN's least direct gap, at Γ, is forbidden or nearly so: its Kane energy 2|p|²/m is under 0.01 eV. The first transition at that point whose mean Kane energy is 1 eV or more lies 0.58 eV higher.", "Direct absorption that is under 1 per μm, but can still matter in a thick piece, begins at the least direct gap of 3.60 eV.", "Some polarisation reaches 1 per μm at 4.18 eV, and at 4.49 eV all of them do, a spread of 0.31 eV. By axis, it is first reached at 4.49 eV along a, 4.18 eV along b and 4.35 eV along c.", "Up to 11 eV, the mean ε₂, smoothed by 0.1 eV, has peaks of 2.8 at 8.3 eV and 2.5 at 9.4 eV."]}, "run_times": {"this_property": ["HSE06 single point with band energies (12 atoms, 64 k-points, bands at 1 k-point): 17 s on 16 vCPUs (Intel Xeon).", "r²SCAN single point with independent-particle optics (12 atoms, 112 k-points, 56-point k-mesh for the optics, 84 bands, k·p interpolation between the k-points): 56 s on 4 vCPUs (Intel Xeon).", "r²SCAN single point with independent-particle optics (12 atoms, 112 k-points, 1 k-point for the optics, 19 empty bands): 18 s on 4 vCPUs (Intel Xeon).", "Together these used 9.5 vCPU-minutes."]}}